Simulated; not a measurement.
{"material": "amorphous Al₄₂Mg₂₄Hf₂₂Y₁₂ oxide", "nominal_atomic_percent": {"Al": 16.87, "Hf": 8.84, "Mg": 9.64, "O": 59.84, "Y": 4.82}, "how_its_cells_were_made": "The learned potential PET-MAD-S 1.6 cooled 6 melts of about 102 atoms (starting temperature 3600 to 4300 K) at 78 to 95 K/ps, with its pressure corrected to DFT's, to 45% of their starting temperature, and then to 300 K in a few ps. VASP, in r²SCAN+rVV10 without spin, then relaxed each glass's atoms and volume at 0 K. Springs kept the hot anions from pairing. So fast a quench leaves more disorder than a real glass has, and the composition may really crystallise or unmix.", "cell": "Number 3 of 6. One cell's values scatter about the glass's.", "atoms_in_the_cell": {"Al": 17, "Hf": 9, "Mg": 9, "O": 60, "Y": 5}, "structure": {"method": "A learned potential's quench, last relaxed in r²SCAN+rVV10 by our DFT code.", "cubic_cell_side_angstrom": 10.427, "positions_angstrom": {"Al": [[2.74, 0.73, 5.3], [6.72, 1.5, 1.19], [8.86, 4.1, 1.34], [1.75, 1.88, 10.06], [1.82, 2.99, 6.39], [2.8, 4.23, 3.52], [5.3, 1.84, 4.29], [5.22, 9.36, 6.18], [0.59, 9.04, 3.67], [4.77, 6.58, 4.33], [0.07, 3.74, 9.11], [9.65, 7.88, 1.61], [9.88, 4.92, 6.8], [2.2, 5.8, 8.05], [4.83, 9.34, 0.56], [1.37, 6.43, 4.18], [2.14, 8.55, 6.58]], "Hf": [[6.89, 3.88, 9.34], [3.87, 3.97, 10.21], [10.34, 1.25, 4.43], [7.01, 6.58, 6.73], [9.65, 0.89, 0.97], [0.06, 0.5, 8.06], [7.29, 1.27, 6.63], [6.57, 6.94, 1.16], [9.36, 6.39, 9.58]], "Mg": [[4.34, 9.36, 3.3], [7.75, 3.64, 4.76], [9.37, 8.65, 6.38], [2.74, 0.88, 2.15], [0.06, 4.0, 3.66], [1.56, 5.53, 0.88], [8.86, 6.35, 4.13], [1.89, 9.22, 0.3], [4.32, 7.54, 8.8]], "O": [[7.92, 0.25, 1.82], [3.35, 4.14, 1.78], [5.37, 5.36, 0.34], [4.34, 3.48, 4.11], [3.41, 2.05, 6.36], [5.85, 0.1, 7.52], [5.84, 2.96, 0.48], [2.62, 4.51, 6.94], [10.34, 2.05, 9.63], [1.33, 5.14, 2.82], [3.92, 0.82, 3.87], [8.52, 7.42, 8.0], [0.19, 5.52, 5.21], [0.43, 5.85, 8.14], [8.61, 4.48, 3.09], [6.23, 2.7, 5.58], [8.31, 5.07, 5.96], [6.29, 2.08, 2.87], [10.28, 9.48, 2.01], [4.91, 8.26, 4.73], [7.43, 2.29, 8.27], [3.6, 9.27, 9.59], [1.62, 0.1, 3.86], [8.8, 2.1, 5.32], [8.88, 4.55, 8.62], [1.05, 1.19, 6.14], [8.36, 7.85, 0.2], [6.2, 0.12, 5.03], [1.95, 0.84, 8.63], [10.27, 4.62, 0.36], [4.83, 3.18, 8.6], [9.47, 10.14, 9.68], [2.99, 5.87, 9.65], [1.29, 0.7, 0.86], [5.75, 8.05, 7.32], [3.13, 5.92, 4.26], [5.81, 8.83, 2.07], [8.65, 10.3, 7.19], [7.85, 5.31, 0.46], [0.46, 7.25, 0.38], [0.26, 3.37, 7.27], [8.0, 7.74, 5.28], [3.42, 1.9, 0.25], [8.15, 7.38, 2.55], [5.65, 6.23, 2.85], [10.18, 2.19, 2.67], [8.25, 2.56, 0.73], [9.6, 9.79, 4.56], [0.66, 9.11, 7.36], [1.86, 3.62, 9.59], [6.23, 5.26, 8.04], [3.4, 9.8, 6.3], [1.55, 8.09, 4.96], [5.76, 8.02, 10.08], [2.91, 7.25, 7.4], [1.61, 3.11, 4.54], [3.33, 9.45, 1.68], [0.15, 7.35, 3.17], [5.7, 5.68, 5.47], [5.88, 0.3, 0.02]], "Y": [[7.42, 9.3, 9.08], [4.19, 0.92, 8.7], [4.72, 4.02, 6.54], [7.47, 9.28, 3.54], [5.53, 4.12, 2.3]]}}, "density": {"method": "The volume that VASP's r²SCAN+rVV10 gave after the learned potential's quench.", "known_error": "It was 4% from the measured density (root mean square) in 45 oxide glasses and dense films.", "g_per_cm3": 5.4}, "thermal_conductivity": {"method": "Calculated by the harmonic theory of Allen and Feldman, in r²SCAN+rVV10 without spin, by our plane-wave PAW DFT code. That relaxed the cell's atoms again at its volume, to 0.003 eV/Å, and found its force constants by perturbation theory, at 500 eV and Γ. They were interpolated to 4×4×4 wavevectors, with the long-ranged forces of the Born charges. A mode's diffusivity sums its couplings to the others by the heat flux, and we gave that sum's delta function a Gaussian's standard deviation of 1.3 meV, which is four spacings of the lower half of the modes. The modes have Bose–Einstein statistics, and the structure is frozen at every temperature. Anharmonicity, the long free paths of sound waves, any electrons' heat and a film's interfaces are left out.", "known_error": "It usually reads low, and it failed its check on films. For about 55 bulk oxide glasses at room temperature, it gave a median 0.8 of the measured value, and 0.65 to 1.1 for eight in ten. About a quarter of those were measured as diffusivities, which we multiplied by our own heat capacities. For 19 oxide and nitride films the median was 0.8 too, but that range was 0.5 to 1.6, and it predicted the changes between one laboratory's films no better than assuming none. In–Zn and In–Ga–Zn oxides read 0.45 to 0.75, and no oxide of Hf or Zr could be checked. Other temperatures are nearly unchecked, and the cold values can be much lower still, as Si₃N₄'s was at 100 K.", "at_300_k_w_per_m_k": 1.08, "along_x_y_and_z_at_300_k_w_per_m_k": [1.02, 1.12, 1.12], "by_temperature_w_per_m_k": {"100 K": 0.436, "150 K": 0.668, "200 K": 0.851, "250 K": 0.986, "300 K": 1.08, "400 K": 1.21, "500 K": 1.28, "600 K": 1.32}}, "dielectric_response": {"method": "Perturbation theory in r²SCAN+rVV10 by our DFT code, on a shifted 2×2×2 mesh, with the ions' part from the harmonic modes at Γ. One soft mode can dominate that part in a cell.", "known_error": "These weren't themselves checked against measurements. In 356 oxide cells both constants were a median 2% above those of a method in VASP, whose static constant erred by about 25% against measured oxides. That one was 1.6 to 1.8 times too high for five of nine films with much La or Zr, and only 0.4 to 0.6 of the four highest measured constants, those of Nb₂O₅, SrTa₂O₆, LaLuO₃ and a bismuth borate.", "electronic_dielectric_constant": 3.47, "static_dielectric_constant": 14.8, "mean_born_charges_e": {"Al": 2.82, "Hf": 4.67, "Mg": 2.11, "O": -2.13, "Y": 3.74}}, "run_times": ["r²SCAN+rVV10 relaxation, perturbation theory with a field and Allen–Feldman sums in our DFT code (100 atoms): 421 s on 16 vCPUs (AMD EPYC)."]}